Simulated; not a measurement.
{"material": "amorphous Ti₀.₉Ga₀.₁O₁.₉₅ on 4H-SiC", "family": "amorphous insulators on GaN and silicon carbide", "design": {"channel": "4H-SiC", "host": "Ti", "guest": "Ga", "share": 0.1, "nitrogen": 0}, "what": "one cell of amorphous Ti₀.₉Ga₀.₁O₁.₉₅", "formula": "Ga4Ti32O70", "method": "Quenched from the melt with the learned potential PET-MAD, which also gave the vibrations, and relaxed with its cell in r²SCAN (our DFT code). The gap with vibrations is from one snapshot, so its difference from the gap at rest is noisy. A gap is at Γ. It passes over one filled level for every 20 anions, and up to as many empty ones that are spread over fewer than ten atoms. The number of empty levels that are passed over is 0 in r²SCAN, 0 in HSE06, and in dielectric-dependent PBE0 0 at rest and 2 in the snapshot. So those four gaps may not all end on the same level. With no empty level passed over in each, and the same filled ones, the gaps would be 3.27, 4.48, 5.07 and 4.56 eV. Our DFT code is version 0.2.0, and VASP is version 6.6.1, in our patched build r10. PET-MAD gives forces in two ways, as the gradient of its energy and by a quicker direct prediction, which needn't agree with it. This cell was quenched with the gradient, and the glasses in the method's own check against measurements with the direct forces. The optical permittivity is from r²SCAN in VASP.", "check_against_measurements": {"summary": "Barriers for holes were compared with 18 photoemission values from three groups, mostly of simple oxides on GaN. A change of insulator within one group's values was 0.63 eV off, against 1.03 eV for predicting no change, but among the metal oxides alone it was hardly better than predicting no change. Barriers for electrons failed the same check (1.6 eV off, no better than no change), and oxynitrides, the interface's own dipole and the other properties are unchecked.", "properties": {"barrier for holes": {"bar": "missed, with an error in a change of 0.63 eV, where 0.5 was allowed and predicting no change gives 1.03", "least_change_taken_as_resolved": "0.65 eV"}}, "failed": {"barrier for electrons": "an error in a change of 1.63 eV, against a bar of 0.50 and 1.60 for predicting no change"}}, "known_limit": "Against 12 measured cases on GaN and SiC, ten of this method's conduction edges were within about 0.8 eV, as often high as low. MgO's was about 3 eV too low, and that of an oxide of Al and Ti 1.5 eV too high. So a change in the barrier for electrons between insulators was no better than predicting none.", "caveats": ["By our own rule, a cell is partly crystallised if its cations' strongest Bragg peak is over half a perfect crystal's. Glassy ones have 0.15 to 0.4 of it, and some lie between.", "The hybrid's gaps of these glasses can miss those of real films by about 2 eV either way. Silica's is 9.9 eV against a measured 8.9 (Afanas'ev and Stesmans, 2000), and MgO's barriers on GaN are 2.3 eV for holes and 0.1 for electrons, against a measured 1.2 and 2.8 (Supardan and colleagues, 2019)."], "quench_ps": 15.0, "partly_crystallised": false, "density_g_cm3": 3.358, "optical_permittivity_zz": 4.308, "gap_ev": {"r2scan": 3.266, "hse06": 4.48, "dielectric_dependent_pbe0": 5.074, "dielectric_dependent_pbe0_with_vibrations": 4.757}, "cations": {"Ga": {"anions_around": 4.25, "median_bond_angstrom": 1.869}, "Ti": {"anions_around": 5.156, "median_bond_angstrom": 1.895}}, "largest_force_left_ev_angstrom": 0.05, "structure_from_learned_potential": {"lattice_angstrom": [[11.339, 0.0, 0.0], [0.0, 11.339, 0.0], [0.0, 0.0, 11.339]], "sites_fractional": [["O", 0.9818, 0.0081, 0.7578], ["Ga", 0.8918, 0.0355, 0.4079], ["Ti", 0.9432, 0.6207, 0.2537], ["Ti", 0.0977, 0.9063, 0.2023], ["Ti", 0.9361, 0.993, 0.9531], ["Ti", 0.9352, 0.5552, 0.513], ["O", 0.6151, 0.8922, 0.5518], ["O", 0.4443, 0.3505, 0.977], ["O", 0.2554, 0.4453, 0.3326], ["O", 0.5303, 0.5922, 0.0813], ["O", 0.6168, 0.9624, 0.1628], ["O", 0.2768, 0.4833, 0.099], ["O", 0.5681, 0.6447, 0.515], ["Ti", 0.3525, 0.8622, 0.3678], ["O", 0.4973, 0.8278, 0.9759], ["Ti", 0.5146, 0.2071, 0.9506], ["Ga", 0.2908, 0.3936, 0.4804], ["Ti", 0.3819, 0.0084, 0.8205], ["Ga", 0.2519, 0.7884, 0.6821], ["Ti", 0.0154, 0.2678, 0.939], ["O", 0.0258, 0.8574, 0.913], ["O", 0.9729, 0.9697, 0.112], ["O", 0.7287, 0.2668, 0.6312], ["O", 0.1513, 0.3436, 0.5591], ["O", 0.5552, 0.1321, 0.5578], ["Ti", 0.1812, 0.6269, 0.082], ["Ti", 0.3948, 0.5083, 0.7084], ["O", 0.7898, 0.5977, 0.5716], ["O", 0.5028, 0.3874, 0.7083], ["Ti", 0.6702, 0.547, 0.4422], ["O", 0.0171, 0.5237, 0.6488], ["O", 0.4796, 0.9126, 0.7237], ["O", 0.0205, 0.6739, 0.4285], ["O", 0.8629, 0.6187, 0.8768], ["O", 0.1317, 0.2803, 0.0555], ["Ti", 0.8155, 0.8761, 0.1504], ["O", 0.7578, 0.1385, 0.4031], ["Ti", 0.5512, 0.8228, 0.1312], ["Ti", 0.0371, 0.285, 0.4498], ["O", 0.9313, 0.4042, 0.4632], ["O", 0.8001, 0.923, 0.9916], ["O", 0.8309, 0.5746, 0.3547], ["O", 0.1158, 0.0987, 0.9321], ["Ti", 0.1077, 0.4117, 0.7202], ["Ti", 0.6817, 0.1037, 0.2389], ["O", 0.8854, 0.7687, 0.7226], ["O", 0.9351, 0.7762, 0.2148], ["O", 0.6301, 0.7195, 0.7349], ["O", 0.084, 0.2873, 0.2973], ["Ti", 0.6739, 0.5649, 0.1523], ["O", 0.3605, 0.254, 0.449], ["O", 0.2684, 0.07, 0.7287], ["O", 0.2013, 0.0171, 0.1501], ["O", 0.7253, 0.4869, 0.7663], ["O", 0.3709, 0.02, 0.3521], ["O", 0.7988, 0.9738, 0.2762], ["O", 0.1641, 0.7695, 0.1393], ["Ti", 0.6571, 0.2333, 0.4895], ["O", 0.8959, 0.3616, 0.0193], ["Ti", 0.1831, 0.3857, 0.2128], ["Ti", 0.3997, 0.1735, 0.3249], ["O", 0.0612, 0.6235, 0.9743], ["O", 0.3081, 0.233, 0.194], ["O", 0.032, 0.9627, 0.3427], ["Ti", 0.931, 0.5221, 0.9799], ["O", 0.6998, 0.7467, 0.1475], ["O", 0.2994, 0.8588, 0.8336], ["O", 0.8525, 0.5729, 0.1195], ["O", 0.7952, 0.191, 0.1739], ["O", 0.0286, 0.4255, 0.8694], ["O", 0.4622, 0.569, 0.861], ["Ti", 0.2371, 0.147, 0.069], ["Ti", 0.4097, 0.7353, 0.879], ["Ti", 0.0627, 0.8359, 0.4568], ["O", 0.8937, 0.1573, 0.9458], ["O", 0.9103, 0.9069, 0.5135], ["O", 0.3814, 0.8158, 0.5167], ["O", 0.1951, 0.8311, 0.3477], ["O", 0.3862, 0.6925, 0.7064], ["O", 0.254, 0.4492, 0.7647], ["O", 0.0683, 0.2478, 0.7652], ["O", 0.9812, 0.1474, 0.4903], ["O", 0.7444, 0.0062, 0.7125], ["O", 0.6122, 0.5613, 0.2924], ["Ti", 0.5968, 0.0177, 0.6637], ["Ti", 0.5247, 0.7747, 0.601], ["Ga", 0.8718, 0.9226, 0.6694], ["Ti", 0.7619, 0.6428, 0.7322], ["O", 0.6004, 0.1737, 0.0776], ["O", 0.1481, 0.8642, 0.5832], ["O", 0.136, 0.6983, 0.7526], ["O", 0.4435, 0.8008, 0.2475], ["O", 0.5181, 0.1092, 0.809], ["O", 0.0763, 0.5328, 0.1936], ["Ti", 0.4169, 0.5071, 0.0067], ["Ti", 0.1137, 0.0941, 0.7719], ["O", 0.6867, 0.4089, 0.1044], ["O", 0.3568, 0.5133, 0.5567], ["Ti", 0.7487, 0.2769, 0.0447], ["O", 0.6351, 0.3963, 0.463], ["Ti", 0.6542, 0.3512, 0.7446], ["Ti", 0.0094, 0.7255, 0.8356], ["O", 0.3639, 0.107, 0.97], ["O", 0.663, 0.2766, 0.8922], ["O", 0.5617, 0.1898, 0.316], ["O", 0.3128, 0.6621, 0.9841]]}, "structure_after_r2scan": {"lattice_angstrom": [[11.286, 0.093, 0.062], [0.093, 11.215, -0.085], [0.062, -0.085, 11.453]], "sites_fractional": [["O", 0.9808, 0.0075, 0.7589], ["Ga", 0.8918, 0.0353, 0.4121], ["Ti", 0.9451, 0.6228, 0.2582], ["Ti", 0.0935, 0.9074, 0.2035], ["Ti", 0.9334, 0.995, 0.9576], ["Ti", 0.9324, 0.5594, 0.5174], ["O", 0.6254, 0.8889, 0.5567], ["O", 0.445, 0.3502, 0.9735], ["O", 0.2649, 0.4476, 0.3335], ["O", 0.5312, 0.6001, 0.0759], ["O", 0.6277, 0.9576, 0.1578], ["O", 0.282, 0.4876, 0.1], ["O", 0.5678, 0.6428, 0.5131], ["Ti", 0.3555, 0.8597, 0.3529], ["O", 0.5013, 0.8311, 0.9659], ["Ti", 0.515, 0.2035, 0.9505], ["Ga", 0.2907, 0.3912, 0.48], ["Ti", 0.3793, 0.0057, 0.8212], ["Ga", 0.2394, 0.7818, 0.699], ["Ti", 0.0173, 0.271, 0.9404], ["O", 0.0278, 0.8601, 0.9154], ["O", 0.9669, 0.9729, 0.1146], ["O", 0.7354, 0.2686, 0.6294], ["O", 0.1493, 0.3493, 0.559], ["O", 0.5568, 0.1326, 0.5613], ["Ti", 0.1848, 0.6302, 0.0784], ["Ti", 0.3959, 0.5042, 0.7055], ["O", 0.7845, 0.5974, 0.5774], ["O", 0.5046, 0.3795, 0.7059], ["Ti", 0.672, 0.5475, 0.439], ["O", 0.0062, 0.5233, 0.6547], ["O", 0.4727, 0.9114, 0.7156], ["O", 0.0233, 0.6752, 0.4338], ["O", 0.8547, 0.6215, 0.8857], ["O", 0.1315, 0.286, 0.0561], ["Ti", 0.8115, 0.878, 0.1501], ["O", 0.7598, 0.1424, 0.403], ["Ti", 0.5556, 0.8196, 0.1188], ["Ti", 0.0376, 0.2881, 0.45], ["O", 0.9287, 0.4081, 0.4625], ["O", 0.7985, 0.9221, 0.9915], ["O", 0.8314, 0.5847, 0.3627], ["O", 0.112, 0.1027, 0.932], ["Ti", 0.1049, 0.414, 0.7216], ["Ti", 0.6841, 0.1031, 0.2407], ["O", 0.8791, 0.7693, 0.7298], ["O", 0.9371, 0.7771, 0.2137], ["O", 0.6199, 0.7164, 0.7395], ["O", 0.0889, 0.2943, 0.2999], ["Ti", 0.6747, 0.5619, 0.1479], ["O", 0.3536, 0.2453, 0.4481], ["O", 0.2667, 0.0692, 0.7308], ["O", 0.193, 0.0225, 0.151], ["O", 0.7231, 0.485, 0.7735], ["O", 0.3722, 0.0186, 0.3356], ["O", 0.7973, 0.9714, 0.2825], ["O", 0.1712, 0.7746, 0.1368], ["Ti", 0.658, 0.2352, 0.4935], ["O", 0.8956, 0.3626, 0.0207], ["Ti", 0.1885, 0.3913, 0.2157], ["Ti", 0.3992, 0.1743, 0.3191], ["O", 0.0544, 0.628, 0.9831], ["O", 0.3092, 0.236, 0.1905], ["O", 0.0313, 0.9618, 0.3456], ["Ti", 0.9276, 0.5231, 0.9844], ["O", 0.7037, 0.7429, 0.1396], ["O", 0.2975, 0.8566, 0.8387], ["O", 0.8543, 0.5673, 0.13], ["O", 0.7952, 0.1902, 0.1736], ["O", 0.0302, 0.4294, 0.8739], ["O", 0.4661, 0.5655, 0.8557], ["Ti", 0.2347, 0.1489, 0.069], ["Ti", 0.4183, 0.7322, 0.8716], ["Ti", 0.0687, 0.8348, 0.4599], ["O", 0.8897, 0.1611, 0.949], ["O", 0.9145, 0.9084, 0.5189], ["O", 0.3988, 0.818, 0.4941], ["O", 0.1957, 0.83, 0.3463], ["O", 0.3811, 0.6918, 0.7016], ["O", 0.2542, 0.4481, 0.7614], ["O", 0.0649, 0.2502, 0.765], ["O", 0.9825, 0.15, 0.4901], ["O", 0.7427, 0.0117, 0.7183], ["O", 0.6164, 0.5552, 0.2881], ["Ti", 0.5958, 0.0174, 0.6652], ["Ti", 0.5226, 0.7779, 0.5959], ["Ga", 0.8694, 0.9233, 0.6723], ["Ti", 0.7558, 0.642, 0.7372], ["O", 0.601, 0.1707, 0.0759], ["O", 0.1548, 0.8565, 0.5869], ["O", 0.127, 0.688, 0.7619], ["O", 0.4457, 0.797, 0.2303], ["O", 0.516, 0.1042, 0.8098], ["O", 0.0829, 0.5383, 0.1986], ["Ti", 0.4199, 0.5099, 0.004], ["Ti", 0.1113, 0.0943, 0.7728], ["O", 0.6851, 0.4075, 0.0921], ["O", 0.3611, 0.5087, 0.5559], ["Ti", 0.7512, 0.2683, 0.0393], ["O", 0.6341, 0.3966, 0.4625], ["Ti", 0.656, 0.3472, 0.7463], ["Ti", 0.9994, 0.7255, 0.844], ["O", 0.3628, 0.105, 0.9709], ["O", 0.664, 0.2682, 0.8897], ["O", 0.5612, 0.1895, 0.316], ["O", 0.3139, 0.6609, 0.9756]]}, "run_times": ["r²SCAN and HSE06 on the channel's crystal in our DFT code (8 atoms): 8 s on 16 vCPUs (Intel Xeon).", "melt and quench of the insulator on the channel with PET-MAD, 10 runs (283 atoms): 1,093 to 3,606 s each on 16 vCPUs (AMD EPYC).", "r²SCAN relaxation of the stack in our DFT code, 10 runs (379 atoms): 223 to 860 s each on 16 vCPUs (Intel Xeon).", "melt, quench and vibrations of the glass with PET-MAD, on its energy's gradient, 6 runs (106 atoms): 3,658 to 5,012 s each on 4 vCPUs (AMD EPYC).", "r²SCAN relaxation of the glass in our DFT code, 6 runs (106 atoms): 174 to 737 s each on 16 vCPUs (AMD EPYC, Intel Xeon).", "levels of the glass in our DFT code, once with HSE06 and twice with dielectric-dependent PBE0, 6 runs (106 atoms): 296 to 1,195 s each on 16 vCPUs (AMD EPYC, Intel Xeon)."]}